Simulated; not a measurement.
{"formula": "Hg5Te4Se", "space_group": "R3m", "property": "Seebeck coefficient against doping and temperature", "of": {"carriers": "electrons"}, "method": {"name": "Boltzmann equation at a constant relaxation time, on HSE06's bands with spin–orbit coupling, as our own script fitted them to its levels and r²SCAN's", "program": "The DFT code and BoltzTraP2 26.3.1", "known_error": "In our tests on five undoped semimetals at 300 K, it had the wrong sign in two, and missed the measured coefficients by 8 to 79 μV/K, while it gave another, Fe₂VAl, a false gap of about 1 eV. In later tests with the DFT code on ScAs and WSi₂, whose bands overlap by over 1 eV, it had the right signs, and missed their small coefficients by up to 7 μV/K. In our tests on 16 doped crystals with gaps under 1 eV in r²SCAN, it missed 66 measured coefficients by 20 μV/K in the median, and nine in ten by under 70. Our checks add no k-points between the lines that a note describes, so a value can occasionally be off by several times what they show, above all where many bands cross near an edge, as in a supercell."}, "notes": ["The undoped values hang on the gap, and the coefficient above all on the assumption that electrons and holes have the same relaxation time.", "Each mass is that of one parabolic band with as many electrons and the same conductivity or Seebeck coefficient. Those are of the electrons alone, and count the undoped crystal's own among them.", "The values without an axis are for grains of all orientations side by side.", "While one sign of carrier conducts, the coefficient depends on how the relaxation time changes with energy, and not on its length. The second set of values has scattering in proportion to the density of states, which in doped crystals missed measurements by more, nearly always falling short, and sometimes had the wrong sign.", "Doping only moves the Fermi level in the static crystal's bands, which is crude at 10²¹ per cm³. Phonon drag and polarons are left out, and whether the crystal can be so doped or so heated isn't calculated."], "caution": "Some of these results are doubtful; see the notes after them.", "values": {"net_doping_per_cm3": [1e+18, 1e+19, 1e+20, 1e+21], "seebeck_coefficient_microvolt_per_K": {"300 K": [-51, -96, -22, null], "600 K": [-53, -98, -43, null], "900 K": [-48, -75, -63, null]}, "seebeck_coefficient_with_scattering_by_density_of_states_microvolt_per_K": {"300 K": [-92, -77, -8, null], "600 K": [-102, -90, -13, null], "900 K": [-93, -85, -22, null]}, "seebeck_coefficient_by_axis_microvolt_per_K": {"a": {"300 K": [-33, -92, -26, null], "600 K": [-33, -89, -50, null], "900 K": [-36, -69, -71, null]}, "c": {"300 K": [-118, -109, -4, null], "600 K": [-116, -122, -14, null], "900 K": [-87, -96, -29, null]}}, "conductivity_over_relaxation_time_1e18_per_ohm_m_s": {"300 K": [0.61, 1.7, 11, null], "600 K": [1.7, 2.2, 10, null], "900 K": [2.9, 3.3, 10, null]}, "conductivity_over_relaxation_time_by_axis_1e18_per_ohm_m_s": {"a": {"300 K": [0.72, 1.9, 13, null], "600 K": [1.9, 2.4, 12, null], "900 K": [3.4, 3.7, 12, null]}, "c": {"300 K": [0.4, 1.4, 6.7, null], "600 K": [1.2, 1.8, 6.5, null], "900 K": [2.1, 2.4, 6.1, null]}}, "undoped_seebeck_coefficient_microvolt_per_K": {"300 K": -15, "600 K": -44, "900 K": -44}, "undoped_seebeck_coefficient_with_scattering_by_density_of_states_microvolt_per_K": {"300 K": -75, "600 K": -102, "900 K": -94}, "undoped_seebeck_coefficient_by_axis_microvolt_per_K": {"a": {"300 K": 5, "600 K": -24, "900 K": -31}, "c": {"300 K": -90, "600 K": -112, "900 K": -85}}, "undoped_conductivity_over_relaxation_time_1e18_per_ohm_m_s": {"300 K": 0.58, "600 K": 1.6, "900 K": 2.9}, "undoped_conductivity_over_relaxation_time_by_axis_1e18_per_ohm_m_s": {"a": {"300 K": 0.7, "600 K": 1.9, "900 K": 3.3}, "c": {"300 K": 0.36, "600 K": 1.1, "900 K": 2.0}}, "undoped_carriers_of_each_sign_per_cm3": {"300 K": 2e+18, "600 K": 7e+18, "900 K": 1.5e+19}, "fermi_level_above_the_conduction_band_bottom_eV": {"300 K": [0.01, 0.08, 0.38, null], "600 K": [0.03, 0.08, 0.37, null], "900 K": [0.06, 0.09, 0.36, null]}, "conductivity_mass_in_electron_masses": {"300 K": [0.17, 0.17, 0.26, null], "600 K": [0.18, 0.18, 0.27, null], "900 K": [0.2, 0.2, 0.28, null]}, "seebeck_mass_in_electron_masses": {"300 K": [0.2, 0.17, 0.15, null], "600 K": [0.17, 0.16, 0.15, null], "900 K": [0.16, 0.16, 0.16, null]}, "highest_power_factor_over_relaxation_time_1e10_W_per_m_K2_s": {"300 K": 1.6, "600 K": 3.2, "900 K": 4.8}, "doping_at_that_power_factor_per_cm3": {"300 K": 1e+19, "600 K": 3e+19, "900 K": 5e+19}, "seebeck_coefficient_at_that_power_factor_microvolt_per_K": {"300 K": -98, "600 K": -90, "900 K": -86}, "with_a_coefficient_of_at_least_100_microvolt_per_K": {"highest_power_factor_over_relaxation_time_1e10_W_per_m_K2_s": {"300 K": 1.6, "600 K": 3.0}, "doping_at_that_power_factor_per_cm3": {"300 K": 9e+18, "600 K": 2e+19}, "seebeck_coefficient_at_that_power_factor_microvolt_per_K": {"300 K": -100, "600 K": -100}}, "gap_of_these_bands_eV": 0.0}, "structure": {"cell": {"a": 4.564, "c": 55.823}, "sites": [["Hg", "3a", 0, 0, 0], ["Hg", "3a", 0, 0, 0.1968], ["Hg", "3a", 0, 0, 0.3942], ["Hg", "3a", 0, 0, 0.5983], ["Hg", "3a", 0, 0, 0.7953], ["Te", "3a", 0, 0, 0.1464], ["Te", "3a", 0, 0, 0.5478], ["Te", "3a", 0, 0, 0.7449], ["Te", "3a", 0, 0, 0.9492], ["Se", "3a", 0, 0, 0.3464]], "relaxed_in": "r²SCAN+rVV10", "starting_structure": "a calculated one from the Alexandria database"}, "ground_state": {"method": "r²SCAN+rVV10", "program": "dft", "energy_above_hull_meV_per_atom": 14, "magnetic_order": "none"}, "notes_on_the_results": {"notes": ["The bands are r²SCAN's, corrected by a fit to HSE06's own levels at 58 k-points. Near the edges the fit misses a point that is left out of it by about 19 meV, on average.", "The bands have next to no gap or overlap, against an overlap of 0.01 eV in r²SCAN with spin–orbit coupling. A narrow gap or an overlap can change much with the method, and these results with it.", "The sums count the calculated bands' states within 1.2 eV of the band edges, with BoltzTraP2's limit on the Fermi function's argument (fd._FD_XMAX) set to 60. For the second set, our script finds the mean squared velocity at each energy in bins of 0.005 meV, on up to eight randomly shifted k-meshes.", "BoltzTraP2 interpolated the bands from 224 k-points that symmetry leaves distinct, and misses further points near the edges by about 1 meV. The crystal's lattice planes lie up to 18.6 Å apart, so each k-point near a band edge was put on a line of 16 across the zone, at right angles to those planes. As a check, the sums were repeated with lines of half as many, and with a Fourier series that is smoother from one line to the next, and on a coarser mesh of the interpolated bands, each time with other random shifts. That changes the given tables of Seebeck coefficients and conductivities by 3% or less, with a coefficient's size taken as at least 86 μV/K and at most 500.", "If the real crystal has a gap, even HSE06 may leave it too narrow or closed, since the structure was relaxed without one, which can move the bonds that set it.", "The undoped crystal's own electrons and holes change the coefficient by 10 μV/K or more up to 10¹⁸ per cm³ at 300 K, up to 10¹⁹ at 600 K and up to 10¹⁹ at 900 K, and the second set's often at heavier doping and lower temperature too. Those values hang on the gap, and on giving electrons and holes the same relaxation time.", "A null Seebeck coefficient at one doping is where the Fermi level would lie over 0.5 eV beyond the gap, which wasn't calculated.", "The highest power factor is sought among the dopings of 10¹⁷ to 10²¹ per cm³ that give the coefficient the carriers' own sign, and leave the Fermi level within 0.5 eV of the gap. At 300, 600 and 900 K its coefficient is under 100 μV/K in size, so the carriers' own conduction of heat would leave a poor thermoelectric.", "The remaining notes are on the crystal's structure and ground state.", "The ground state's bands, in r²SCAN+rVV10, touch or overlap only slightly, and that functional can close a real gap."]}, "run_times": {"this_property": ["r²SCAN single point, 2 runs (10 atoms): 6 s (25 k-points) and 52 s (289 k-points) on 4 vCPUs (AMD EPYC).", "r²SCAN single point with band energies, 2 runs (10 atoms, 169 k-points): 22 s (bands at 88 k-points) and 41 s (bands at 267 k-points) on 16 vCPUs (AMD EPYC).", "r²SCAN single point with band energies (10 atoms, 169 k-points, bands at 3 k-points): 39 s on 4 vCPUs (AMD EPYC).", "r²SCAN+SOC single point with band energies, 8 runs (10 atoms, 196 k-points): from 34 s (bands at 4 k-points) to 2.8 min (bands at 69 k-points) on 16 vCPUs, summing to 9.6 min.", "Gaussian-process model of a hybrid's correction to the bands, 5 runs: 2 to 5 s each on 4 vCPUs (AMD EPYC), summing to 16 s.", "HSE06+SOC single point with band energies, 8 runs (10 atoms, 16 k-points, light settings): from 2.5 min (bands at 6 k-points) to 4.7 min (bands at 9 k-points) on 32 vCPUs (AMD EPYC), summing to 26 min.", "BoltzTraP2, band interpolation and Boltzmann transport, 4 runs (10 atoms, 22 bands): from 42 s to 63 s (both of those: 224 irreducible k-points) on 4 vCPUs (AMD EPYC), summing to 3.4 min.", "Together these used 17 vCPU-hours."]}}